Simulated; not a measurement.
{"formula": "Ag2ZnScF7", "space_group": "Imm2", "property": "relaxed structure and formation energy", "method": {"name": "r²SCAN", "program": "dft", "known_error": "On oxides and halides in our tests, it missed measured formation enthalpies by 0.07 eV per atom and volumes by 1% on average. Its competing phases and elements may have used any of our builds. Put on one zero, their energies agreed within 0.13 meV per atom in nine of ten, but about one magnetic run in fifty ended in another state."}, "notes": ["A learned potential took the relaxation's first steps, and DFT finished it. No distortion of lower symmetry was looked for, except any that an order of spins or orbitals brings, so the crystal may be unstable against one.", "The hull is built from a list of measured and predicted phases of these elements, in the same method. Most of those were relaxed by a learned potential and then loosely by DFT, which in a few left the potential's cell as it was.", "In our tests the cohesive energies of 22 transition metals missed by 0.4 eV per atom on average, and a compound carries its elements' errors in proportion.", "A label such as Ag1 counts that element's sites, in the structure's order.", "Our list of phases has no other structure of this formula, so none was compared.", "r²SCAN puts Cu's and Ag's filled d levels too high, so such a compound's gap is typically 1 to 2 eV too narrow, and can close."], "values": {"formation_energy_eV_per_atom": -2.673, "energy_above_hull_meV_per_atom": 12, "cohesive_energy_eV_per_atom": 4.25, "band_gap_eV": 2.38, "gap_is_direct": false, "least_direct_gap_eV": 2.47, "density_g_per_cm3": 4.96, "volume_Å3_per_atom": 13.98, "magnetic_order": "none", "dimensions_of_bonding": 3, "is_polar": true, "nearest_neighbours_Å": {"Zn–F": 1.97, "Sc–F": 2.0, "Ag–F": 2.34}, "neighbours": {"Ag1": "6 F (2 at 2.48, 2 at 2.51 and 2 at 2.67 Å) [distorted AgF₆ trigonal prism; 2 more F at 3.12 Å]", "Ag2": "7 F at 2.34 to 2.82 Å [1 more F at 3.07 Å]", "Zn": "6 F at 1.97 to 2.03 Å [ZnF₆ octahedron, angles 86 to 94°]", "Sc": "6 F (2 at 2.00, 2 at 2.01 and 2 at 2.04 Å) [ScF₆ octahedron, angles 84 to 95°]", "F1": "2 Zn at 1.97 Å (138° apart)", "F2": "2 Zn at 1.99 Å (142° apart) and 2 Ag at 2.82 Å", "F3 and F4": "1 Sc at 2.04 Å and 3 Ag at 2.34 to 2.51 Å", "F5": "1 Sc at 2.00 Å, 1 Zn at 2.02 Å (Sc–F–Zn 139°) and 1 Ag at 2.56 Å", "F6": "1 Sc at 2.01 Å, 1 Zn at 2.03 Å (Sc–F–Zn 139°) and 2 Ag at 2.67 and 2.68 Å"}, "shortest_distances_of_other_pairs_Å": {"Ag–Ag": 3.62, "Ag–Zn": 3.63, "Zn–Zn": 3.69, "Ag–Sc": 3.7, "Zn–Sc": 3.77}, "lowest_mixture_of_other_formulas": [{"formula": "Ag2ScF5", "space_group": "Pnma", "share_of_atoms": 0.727, "formation_energy_eV_per_atom": -2.72, "structure_is_by_analogy": true}, {"formula": "ZnF2", "space_group": "P4_2/mnm", "share_of_atoms": 0.273, "formation_energy_eV_per_atom": -2.591, "structure_is_from": "the Materials Project"}], "energy_above_that_mixture_meV_per_atom": 12}, "structure": {"cell": {"a": 7.445, "b": 10.61, "c": 7.785}, "sites": [["Ag", "4c", 0.2431, 0, 0], ["Ag", "4d", 0, 0.2635, 0.2146], ["Zn", "4c", 0.2477, 0, 0.4661], ["Sc", "4d", 0, 0.2485, 0.7186], ["F", "2a", 0, 0, 0.3762], ["F", "2b", 0, 0.5, 0.0489], ["F", "4d", 0, 0.1552, 0.948], ["F", "4d", 0, 0.3474, 0.4932], ["F", "8e", 0.1979, 0.133, 0.6458], ["F", "8e", 0.1999, 0.3663, 0.7857]], "relaxed_in": "r²SCAN", "before_relaxation": {"source": "a calculated one from the Materials Cloud three-dimensional crystals database, as copied in the data set Massive Atomic Diversity", "space_group": "Imm2", "cell": {"a": 7.421, "b": 10.623, "c": 7.764}, "sites": [["Ag", "4c", 0.2404, 0, 0], ["Ag", "4d", 0, 0.2685, 0.2032], ["Zn", "4c", 0.247, 0, 0.4561], ["Sc", "4d", 0, 0.2483, 0.7089], ["F", "2a", 0, 0, 0.3633], ["F", "2b", 0, 0.5, 0.0405], ["F", "4d", 0, 0.156, 0.9402], ["F", "4d", 0, 0.3477, 0.483], ["F", "8e", 0.1978, 0.1334, 0.6358], ["F", "8e", 0.2002, 0.3661, 0.7749]]}}, "notes_on_the_results": {"notes": ["Through its 6 F, Ag1 shares edges with 4 Ag, 1 Zn and 2 Sc, and corners with 2 Ag (Ag–F–Ag 105°) and 2 Sc. Through its 7 F, Ag2 shares edges with 2 Ag, 2 Zn and 2 Sc, and corners with 3 Ag, 2 Zn and 2 Sc. Through its 6 F, Zn shares edges with 3 Ag, and corners with 2 Ag, 2 Zn (Zn–F–Zn 138 to 142°) and 4 Sc. Through its 6 F, Sc shares edges with 4 Ag, and corners with 4 Ag and 4 Zn.", "The formation energy is relative to fcc Ag, hcp Zn, hcp Sc (ferromagnetic in r²SCAN, unlike the real metal; the moments lower that metal by about 40 meV per Sc atom) and F₂ molecules.", "No moments survive from a start with parallel spins.", "The band gap is indirect, from the zone-boundary point k = (0.5, 0, 0.5) to Γ. The least direct gap lies at Γ. Here k is in the reciprocal axes of the conventional cell."]}, "run_times": {"relaxation_and_ground_state": ["The learned potential PET-MAD, first guess at the structure, which DFT may not use (22 atoms): 12 s on 4 vCPUs (AMD EPYC).", "r²SCAN single point (22 atoms, 3×3×3 k-mesh, spin-polarised): 49 s on 4 vCPUs (AMD EPYC).", "r²SCAN relaxation (22 atoms, 3×3×3 k-mesh, 6 steps): 25 s on 4 vCPUs (AMD EPYC).", "r²SCAN relaxation (22 atoms, 5×5×5 k-mesh, 2 steps): 11 s on 16 vCPUs (AMD EPYC).", "r²SCAN single point with band energies (22 atoms, 3×3×3 k-mesh, bands at 55 k-points): 12 s on 16 vCPUs (AMD EPYC).", "r²SCAN single point with band energies (22 atoms, 3×3×3 k-mesh, bands at 9 k-points): 15 s on 4 vCPUs (AMD EPYC).", "Together these used 13 vCPU-minutes."]}}